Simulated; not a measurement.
{"material": "amorphous SiO₂/largely crystalline HfO₂ with an oxide layer of 50% Al and 50% Hg", "family": "dipole layers between amorphous silica and largely crystalline hafnia", "design": {"dopant": "Hg", "codopant": "Al", "share": 50}, "added_cations_1e14_per_cm2": {"Al": 3.63, "Hg": 3.63}, "method": "Learned potentials made this structure. NEP89 quenched the two films, and PET-MAD relaxed them, and then, with every mass set to 25 u, melted the middle of the stack at 5000 K, held it at 3200 K for 4.5 ps, cooled it to 1400 K in 9 ps and then to 100 K, and relaxed it. r²SCAN at 500 eV (PAW, Γ point, dipole correction) then relaxed it for up to 12 steps, towards 0.12 eV/Å. Atoms tagged 0 stayed where the potentials put them, and those tagged 2 moved as one body. The undoped stacks' and crystalline oxides' values were calculated beforehand in the DFT code, with the same PAW files. A threshold shift is the vacuum step of a blank, which is the same stack with a layer of HfO₂, less this stack's.", "check_against_measurements": "This method missed its check: for six elements, differences between mean shifts were 0.32 V off, where 0.25 was allowed and predicting no change gives 0.44. That supports a large change's direction, and not its size. The other quantities are unchecked. Measured with Al alone, in other stacks: +40 mV for each 10¹⁴/cm² (Suarez-Segovia et al., IEEE Electron Device Letters), and +0.12 V for 0.56 nm of its oxide (Zheng et al., IEEE Transactions on Electron Devices, 2022). No measured shift was compared for Hg.", "limits": "There is no silicon channel, gate metal or fixed charge, and the layer was put at the interface by hand. The potentials have no explicit long-range electrostatics. PET-MAD's energies favour large dipoles more than r²SCAN's do, so it probably exaggerates differences between layers. The slab's free faces can set its gap. The melt's height is fixed by an assumed volume for each oxide, which the added thickness mostly repeats.", "note": "This is one small glass. Its step scatters from glass to glass by 0.6 to 1.2 V, depending on the layer, so only the mean of many is a prediction. A state's shares are as the DFT code divides it among the atoms, and another division would give other shares.", "zero_of_the_shifts": "The blank only adds HfO₂ to HfO₂, which should shift nothing, yet its vacuum step lies 0.26 ± 0.05 V from that of the stack with no layer, for an unknown cause. So the zero of these shifts is unsure by about that much, and those from the blank were mostly more negative than the measured ones.", "threshold_shift_of_all_cells_V": {"mean": -0.323, "standard_error": 0.075, "cells": 103, "mean_from_the_stack_with_no_layer": -0.052}, "r2SCAN": {"vacuum_step_hafnia_less_silica_eV": -1.428, "slab_gap_eV": 2.181, "highest_filled_state_shares": {"O": 0.95, "Si": 0.0, "Hf": 0.05, "Hg": 0.0, "Al": 0.0}, "lowest_empty_state_shares": {"O": 0.51, "Si": 0.04, "Hf": 0.01, "Hg": 0.44, "Al": 0.01}, "threshold_shift_V": -0.034, "largest_force_left_eV_per_angstrom": 0.738, "dopants": {"Al": {"effective_coordination_number": 3.97, "oxygen_bond_angstrom": 1.758, "share_of_its_oxygens_on_Si": 0.33, "share_of_its_oxygens_on_Hf": 0.6}, "Hg": {"effective_coordination_number": 3.05, "oxygen_bond_angstrom": 2.182, "share_of_its_oxygens_on_Si": 0.5, "share_of_its_oxygens_on_Hf": 0.5}}, "Si_O_Si_bridges": 44, "oxygens_on_one_Si": 9, "O_O_bonds": 0}, "structure_from_the_learned_potentials": {"cell_angstrom": [10.5, 10.5, 29.0], "elements": "O Si O O O O O O O O O O O Si Si Si O O Si Si O O O O Si Si O Si Si O Si O Si O O O O Si O Si Si O O O Si O O O O O Si O O O O O O O Si O Si O Si O O Si Si Si Si O O O Hf O O Hf Hf O O O O O O O O O O O O Hf O O O Hf O Hf O O O O O O Hf O Hf O O Hf Hf Hf O O Hf O O O Hf Hf O O O O Hf O Hf Hf O Hf O Hf O Hf O O Hf Hf O O O Hf O O O Hf Hg O Al O O O Al O Al O Hg O Hg Hg O O O Al", "tags": "011001110001000011001101111100011001001110000010100101100001111000110011111211222221112122211112112122211122112122221122112121221122211222111212111111111111111111", "positions_angstrom": [[9.02, 7.674, 6.197], [8.76, 7.098, 12.161], [3.063, 7.748, 10.983], [6.569, 7.898, 8.807], [5.704, 0.952, 7.849], [5.298, 6.984, 15.756], [7.409, 6.237, 12.435], [3.074, 1.489, 9.9], [7.184, 9.766, 6.259], [5.627, 4.313, 5.631], [6.888, 3.154, 7.516], [2.258, 1.884, 12.331], [9.786, 10.264, 6.156], [10.114, 6.482, 6.535], [3.222, 9.884, 6.477], [6.782, 3.162, 5.887], [9.028, 7.998, 13.444], [1.191, 9.332, 12.85], [4.653, 4.762, 6.897], [9.652, 3.538, 6.171], [5.618, 6.096, 10.508], [0.768, 7.871, 10.699], [3.261, 10.345, 8.029], [5.824, 2.815, 9.857], [5.958, 5.696, 12.051], [1.93, 6.922, 10.1], [1.511, 10.07, 10.261], [1.342, 2.688, 13.36], [9.175, 4.836, 8.793], [6.327, 1.685, 5.397], [5.993, 0.391, 6.325], [7.207, 10.034, 10.395], [1.95, 8.986, 11.405], [0.166, 2.249, 6.03], [3.303, 5.57, 6.472], [2.939, 6.122, 14.964], [5.41, 5.811, 7.862], [2.508, 6.942, 6.889], [7.34, 1.84, 11.759], [5.982, 2.647, 11.443], [7.794, 8.753, 9.56], [2.224, 7.022, 8.482], [3.272, 8.268, 6.397], [9.987, 6.098, 8.127], [8.67, 9.215, 6.687], [1.891, 0.118, 5.856], [8.477, 7.834, 10.71], [4.352, 3.371, 7.733], [9.206, 0.107, 12.079], [10.084, 5.055, 5.725], [0.534, 0.724, 6.559], [9.805, 4.29, 10.163], [1.067, 7.062, 6.178], [3.395, 10.043, 11.81], [5.971, 4.076, 12.156], [8.748, 9.251, 8.309], [8.274, 3.358, 5.316], [9.363, 3.619, 7.755], [5.638, 2.512, 8.322], [4.782, 1.726, 11.975], [7.652, 0.226, 11.806], [4.908, 6.287, 13.151], [0.269, 4.878, 11.333], [4.597, 10.316, 5.757], [0.81, 0.624, 8.189], [6.348, 6.304, 9.062], [3.363, 1.134, 11.482], [4.567, 5.96, 14.735], [2.168, 0.381, 9.079], [7.698, 5.417, 9.057], [6.749, 10.145, 13.103], [1.634, 5.389, 10.579], [0.432, 7.533, 18.002], [7.682, 0.67, 19.217], [7.306, 8.76, 20.13], [2.02, 0.779, 23.252], [1.627, 10.125, 19.391], [0.297, 6.106, 19.681], [3.769, 7.177, 23.683], [3.769, 9.984, 23.624], [7.268, 9.986, 23.632], [7.27, 1.928, 23.682], [3.769, 4.735, 23.629], [9.083, 4.389, 18.34], [7.352, 3.59, 20.075], [9.766, 10.066, 14.906], [9.009, 4.782, 21.676], [3.838, 8.988, 20.101], [9.018, 7.503, 21.868], [9.018, 0.781, 23.254], [5.518, 10.03, 21.67], [4.584, 1.826, 16.247], [10.395, 4.575, 15.563], [5.728, 9.964, 19.552], [0.233, 7.656, 15.929], [2.019, 6.029, 23.256], [7.557, 5.458, 16.381], [7.878, 8.424, 16.14], [9.008, 10.03, 21.67], [5.367, 8.47, 18.141], [7.267, 4.737, 23.637], [5.518, 4.781, 21.675], [5.52, 0.78, 23.256], [10.456, 9.6, 17.921], [5.448, 4.679, 19.51], [5.345, 3.719, 17.794], [3.769, 1.925, 23.682], [0.27, 3.366, 22.156], [9.126, 2.375, 19.29], [1.892, 4.781, 19.353], [2.017, 4.777, 21.674], [0.33, 3.433, 20.034], [3.771, 8.615, 22.153], [2.02, 2.251, 21.864], [5.519, 7.502, 21.871], [2.017, 10.026, 21.669], [1.802, 4.724, 15.932], [8.773, 5.741, 19.688], [0.267, 9.985, 23.622], [0.27, 7.177, 23.682], [2.13, 0.869, 17.911], [10.38, 0.794, 19.767], [0.27, 8.614, 22.152], [2.172, 3.318, 14.573], [7.269, 3.371, 22.159], [9.037, 9.663, 19.453], [7.271, 7.179, 23.684], [3.77, 3.366, 22.156], [8.912, 7.465, 18.528], [8.782, 3.937, 16.401], [0.271, 1.926, 23.681], [9.018, 6.032, 23.259], [5.522, 2.253, 21.87], [3.837, 6.075, 19.259], [6.803, 7.157, 17.086], [5.52, 6.03, 23.26], [9.019, 2.254, 21.868], [0.268, 4.736, 23.627], [6.782, 6.1, 19.05], [3.713, 2.176, 17.95], [3.65, 3.558, 19.958], [2.019, 7.5, 21.866], [4.637, 1.018, 19.224], [7.269, 8.62, 22.156], [7.122, 1.026, 14.557], [9.963, 6.039, 12.073], [5.578, 3.259, 16.078], [0.329, 1.578, 13.954], [9.381, 2.159, 17.351], [4.917, 4.441, 15.05], [9.291, 8.392, 15.124], [7.23, 2.747, 15.624], [10.398, 10.46, 13.308], [1.624, 5.941, 17.606], [4.433, 9.259, 13.864], [0.306, 8.686, 20.113], [2.144, 8.386, 14.945], [0.442, 0.795, 16.347], [0.565, 3.788, 12.463], [2.275, 8.462, 18.231], [2.263, 3.616, 17.62], [3.826, 7.784, 18.784]]}, "structure_after_r2SCAN": {"cell_angstrom": [10.5, 10.5, 29.0], "elements": "O Si O O O O O O O O O O O Si Si Si O O Si Si O O O O Si Si O Si Si O Si O Si O O O O Si O Si Si O O O Si O O O O O Si O O O O O O O Si O Si O Si O O Si Si Si Si O O O Hf O O Hf Hf O O O O O O O O O O O O Hf O O O Hf O Hf O O O O O O Hf O Hf O O Hf Hf Hf O O Hf O O O Hf Hf O O O O Hf O Hf Hf O Hf O Hf O Hf O O Hf Hf O O O Hf O O O Hf Hg O Al O O O Al O Al O Hg O Hg Hg O O O Al", "tags": "011001110001000011001101111100011001001110000010100101100001111000110011111211222221112122211112112122211122112122221122112121221122211222111212111111111111111111", "positions_angstrom": [[9.02, 7.674, 6.197], [8.635, 7.072, 12.111], [3.008, 7.744, 11.004], [6.569, 7.898, 8.807], [5.704, 0.952, 7.849], [4.784, 7.474, 15.031], [7.25, 6.284, 12.456], [3.128, 1.431, 9.942], [7.184, 9.766, 6.259], [5.627, 4.313, 5.631], [6.888, 3.154, 7.516], [2.237, 1.734, 12.367], [9.786, 10.264, 6.156], [10.114, 6.482, 6.535], [3.222, 9.884, 6.477], [6.782, 3.162, 5.887], [8.916, 8.018, 13.354], [1.142, 9.338, 12.824], [4.653, 4.762, 6.897], [9.652, 3.538, 6.171], [5.572, 6.022, 10.448], [0.71, 7.908, 10.632], [3.261, 10.345, 8.029], [5.81, 2.78, 9.866], [5.881, 5.605, 11.968], [1.891, 6.945, 10.061], [1.565, 10.122, 10.334], [1.27, 2.617, 13.281], [9.175, 4.836, 8.793], [6.327, 1.685, 5.397], [5.993, 0.391, 6.325], [7.1, 9.991, 10.34], [1.896, 8.94, 11.384], [0.166, 2.249, 6.03], [3.303, 5.57, 6.472], [2.451, 6.106, 14.515], [5.41, 5.811, 7.862], [2.508, 6.942, 6.889], [7.364, 1.767, 11.733], [6.016, 2.588, 11.432], [7.774, 8.749, 9.524], [2.224, 7.022, 8.482], [3.272, 8.268, 6.397], [9.987, 6.098, 8.127], [8.67, 9.215, 6.687], [1.891, 0.118, 5.856], [8.431, 7.781, 10.658], [4.352, 3.371, 7.733], [9.184, -0.056, 11.845], [10.084, 5.055, 5.725], [0.534, 0.724, 6.559], [9.763, 4.286, 10.179], [1.067, 7.062, 6.178], [3.45, 9.973, 11.944], [6.055, 4.009, 12.158], [8.748, 9.251, 8.309], [8.274, 3.358, 5.316], [9.363, 3.619, 7.755], [5.638, 2.512, 8.322], [4.795, 1.71, 12.017], [7.62, 0.146, 11.735], [4.604, 6.072, 12.836], [0.237, 4.905, 11.304], [4.597, 10.316, 5.757], [0.81, 0.624, 8.189], [6.348, 6.304, 9.062], [3.395, 1.087, 11.524], [4.11, 6.1, 14.395], [2.168, 0.381, 9.079], [7.698, 5.417, 9.057], [6.74, 10.055, 13.032], [1.574, 5.437, 10.537], [-0.004, 7.483, 17.77], [7.251, 0.685, 18.843], [6.882, 8.749, 19.758], [1.597, 0.723, 22.908], [1.25, 10.06, 19.098], [-0.171, 6.073, 19.361], [3.346, 7.122, 23.34], [3.346, 9.929, 23.281], [6.845, 9.93, 23.288], [6.848, 1.872, 23.339], [3.346, 4.679, 23.286], [8.636, 4.413, 17.961], [6.976, 3.598, 19.722], [9.542, 10.111, 14.727], [8.586, 4.726, 21.332], [3.402, 8.95, 19.738], [8.595, 7.447, 21.525], [8.595, 0.725, 22.911], [5.095, 9.974, 21.327], [4.212, 1.846, 15.96], [10.074, 4.469, 15.253], [5.289, 9.92, 19.216], [-0.485, 7.462, 15.771], [1.596, 5.974, 22.913], [7.108, 5.646, 16.009], [7.366, 8.721, 15.945], [8.585, 9.974, 21.326], [4.93, 8.384, 17.777], [6.844, 4.681, 23.294], [5.095, 4.725, 21.331], [5.097, 0.724, 22.912], [9.991, 9.534, 17.58], [5.002, 4.692, 19.219], [4.967, 3.662, 17.551], [3.346, 1.87, 23.338], [-0.153, 3.31, 21.813], [8.658, 2.363, 18.881], [1.439, 4.728, 19.07], [1.594, 4.721, 21.33], [-0.127, 3.428, 19.669], [3.348, 8.559, 21.81], [1.597, 2.195, 21.521], [5.096, 7.446, 21.527], [1.594, 9.97, 21.325], [1.438, 4.662, 15.706], [8.319, 5.651, 19.411], [-0.156, 9.929, 23.278], [-0.153, 7.122, 23.338], [1.767, 0.833, 17.659], [9.941, 0.802, 19.374], [-0.153, 8.558, 21.808], [2.035, 3.143, 14.583], [6.846, 3.315, 21.815], [8.613, 9.701, 19.112], [6.848, 7.123, 23.341], [3.347, 3.31, 21.812], [8.406, 7.391, 18.14], [8.34, 4.068, 16.043], [-0.152, 1.87, 23.337], [8.595, 5.976, 22.916], [5.099, 2.197, 21.526], [3.432, 6.053, 18.92], [6.611, 7.279, 17.001], [5.097, 5.975, 22.916], [8.596, 2.198, 21.524], [-0.155, 4.68, 23.284], [6.358, 6.098, 18.808], [3.34, 2.164, 17.692], [3.228, 3.526, 19.63], [1.596, 7.444, 21.523], [4.218, 0.993, 18.968], [6.846, 8.564, 21.812], [6.895, 1.035, 14.482], [9.887, 6.029, 12.097], [5.137, 3.317, 15.818], [0.071, 1.623, 13.676], [8.866, 2.2, 16.918], [4.48, 4.746, 15.135], [8.814, 8.553, 15.022], [6.777, 2.92, 15.26], [10.259, 10.476, 13.168], [1.25, 5.921, 17.312], [4.626, 8.858, 13.445], [-0.127, 8.653, 19.763], [0.999, 7.714, 14.227], [0.117, 0.871, 16.188], [0.74, 3.845, 12.372], [1.838, 8.433, 17.896], [1.813, 3.546, 17.386], [3.382, 7.741, 18.428]]}, "run_times": ["melt and quench of 2 cells with the learned potential PET-MAD, 64 runs (162 atoms): 2,296 to 6,358 s each on 4 vCPUs (AMD EPYC, Intel Xeon).", "r²SCAN relaxation, 126 runs (162 atoms): 115 to 1,462 s each on 16 vCPUs (AMD EPYC, Intel Xeon).", "HSE06 single point, 4 runs (162 atoms): 617 to 666 s each on 16 vCPUs (AMD EPYC)."]}